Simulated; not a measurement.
{"conductor": "MoP (WC type)", "boundary": "(21-31) twin boundary", "disorientation_deg": 52, "series": ["The resistance of grain boundaries in MoP (WC type): twins by 180° about the boundary's normal", "The resistance of the (21-31) twin boundary in WC type conductors"], "method": "Landauer transmission at zero bias between two semi-infinite perfect crystals, from plane-wave PAW DFT in our DFT code, in r²SCAN, PBEsol and LAK (the meta-GGA of Lebeda, Aschebrock and Kümmel), all on one structure. The junction's potential comes from a slab of 96 atoms, with about 15 Å or more of each crystal, k-points that span 57 Å or more, Fermi–Dirac occupations at 300 K and no search for lower electronic states. Each crystal's potential comes from a bulk run of its own. The plane waves fade out smoothly around 450 eV in r²SCAN, 300 eV in PBEsol and 570 eV in LAK. The conductance per area, G, is averaged over the electrons' energies at 300 K, with the atoms at rest, and is summed over 711 inequivalent k-points in r²SCAN, which the program refined. With G₁ and G₂ the perfect crystals' ballistic conductances, the specific resistance is 1/G − (1/G₁ + 1/G₂)/2, a formula that takes the arriving electrons' directions to be randomised. 1 fΩ m² is 10⁻¹⁵ Ω m². In r²SCAN, PBEsol and LAK we left out the program's second self-consistent run, at 300 K and on refined k-points.", "structure_found_by": "The clean boundary is flat, ordered and at 0 K. 571 trials on interatomic potentials, ranked by the learned potential PET-MAD, proposed its forms, at the crystal's own composition. r²SCAN relaxed the best in a periodic bicrystal, whose boundaries are about 12 Å apart, and this is the lowest that ended soundly, or the simplest that ties with it. It was then set between two perfect crystals at r²SCAN's lattice, which were held at the offset of that bicrystal's grains, and r²SCAN relaxed the 18 Å between them again, in a slab with about 7 Å or more of each.", "tests": "On 15 ordered grain boundaries in 11 conductors, 25 Å of each crystal in the slab changed the resistance by at most 0.5%. Relaxing a region about 10 Å thicker around each of those boundaries changed its resistance by at most 2%. As a second code, SIESTA with TBtrans repeated 200 of our smaller ordered boundaries in PBEsol, on the same structures and by the same formula. Of those, 95 had a guest, and 183 were drawn at random. It gave no result on 2 more. Our DFT code's whole resistance differed from SIESTA's by a median 1.3%, and by at most 20%.", "lab_check": "We found no usable measurement of the resistance of a boundary or fault in such a compound. On elemental metals' clean boundaries this method missed its lab check, as in earlier studies, since real polycrystals resisted up to several times as much.", "results": {"r²SCAN": {"specific_resistance_fOhm_m2": 1.85, "conductance_per_fOhm_m2": 0.2895, "perfect_crystal's_ballistic_conductance_per_fOhm_m2": 0.624, "percent_of_channels_reflected": 53.6, "program's_estimate_of_the_k_sum's_error_in_the_conductance_percent": 0.7}, "PBEsol": {"specific_resistance_fOhm_m2": 1.77, "conductance_per_fOhm_m2": 0.3006, "perfect_crystal's_ballistic_conductance_per_fOhm_m2": 0.642, "percent_of_channels_reflected": 53.2, "program's_estimate_of_the_k_sum's_error_in_the_conductance_percent": 0.7}, "LAK": {"specific_resistance_fOhm_m2": 1.94, "conductance_per_fOhm_m2": 0.2788, "perfect_crystal's_ballistic_conductance_per_fOhm_m2": 0.608, "percent_of_channels_reflected": 54.2, "program's_estimate_of_the_k_sum's_error_in_the_conductance_percent": 0.7}}, "range_across_methods_as_percent_of_their_mean": 9.3, "resistivity_that_one_such_boundary_across_a_line_every_10_nm_would_add_uOhm_cm": {"r²SCAN": 18.5, "PBEsol": 17.7, "LAK": 19.4}, "copper_calculated_likewise": {"boundary": "Σ5 (210)[001] symmetric tilt boundary", "specific_resistance_fOhm_m2": {"r²SCAN": 0.142, "PBEsol": 0.14, "LAK": 0.146}, "this_boundary's_over_that": {"r²SCAN": 13, "PBEsol": 13, "LAK": 13}}, "the_boundary": {"about": "In r²SCAN, for the clean boundary in the periodic bicrystal. A bond joins unlike atoms within 3.07 Å. An atom is disturbed if its neighbours lie, as a root mean square, over a tenth of the shortest bond from their places in either grain.", "lattice_constants_A": [3.235, 3.235, 3.181], "energy_J_m2": 1.571, "excess_volume_A3_per_A2": 0.29, "repeat's_area_A2": 28.7, "the_boundary's_plane_is": "no mirror or glide plane", "disturbed_atoms_per_nm2": 38.3, "net_bonds_missing_per_nm2": 3.5, "shortest_distances_A": {"bicrystal": {"Mo–Mo": 2.57, "Mo–P": 2.4, "P–P": 2.58}, "bulk": {"Mo–Mo": 3.18, "Mo–P": 2.45, "P–P": 3.18}}}, "its_electrons": {"method": "r²SCAN", "percent_reflected_at_0.15_eV_below_the_Fermi_level_at_it_and_0.15_eV_above": [55, 53, 54], "least_and_most_Bader_charge_e": {"between_the_crystals": {"P": [-0.85, -0.72], "Mo": [0.7, 0.84]}, "in_the_lower_crystal": {"Mo": 0.81, "P": -0.81}}}, "structure": {"repeat_in_the_plane_A": [[4.5373, 0.0, 0.0], [1.2297, 6.3253, 0.0]], "lower_crystal": {"fills_the_heights_below_A": 3.282, "vectors_A": [[4.5373, 0.0, 0.0], [1.2297, 6.3253, 0.0], [2.3068, 2.0337, 1.0048]], "atoms_A": [["Mo", 2.83, 2.982, 5.878], ["P", 2.868, 4.602, 7.72]]}, "atoms_between_A": [["P", 3.944, 2.792, 3.702], ["Mo", 3.985, 5.241, 3.871], ["P", 1.718, 4.824, 4.702], ["Mo", 0.521, 0.949, 4.867], ["P", 2.791, 0.534, 5.705], ["Mo", 2.83, 2.982, 5.885], ["P", 0.556, 2.57, 6.723], ["Mo", 5.141, 5.015, 6.876], ["P", 2.878, 4.605, 7.728], ["Mo", 1.677, 0.73, 7.88], ["P", 3.962, 0.311, 8.693], ["Mo", 3.962, 2.746, 8.911], ["P", 1.683, 2.356, 9.768], ["Mo", 1.734, 4.798, 9.883], ["P", 4.023, 4.374, 10.762], ["Mo", 2.789, 0.458, 10.786], ["P", 0.511, 0.013, 11.887], ["Mo", 0.6, 2.562, 11.985], ["P", 2.855, 3.269, 12.928], ["Mo", 2.952, 0.877, 13.314], ["P", 0.681, 1.321, 14.106], ["Mo", 1.883, 5.199, 14.183], ["P", 4.147, 5.525, 15.037], ["Mo", 4.056, 3.115, 15.206], ["P", 1.794, 3.534, 16.031], ["Mo", 1.787, 1.09, 16.229], ["P", 4.054, 1.504, 17.055], ["Mo", 5.244, 5.378, 17.217], ["P", 2.976, 5.789, 18.06], ["Mo", 2.932, 3.345, 18.218], ["P", 5.202, 3.76, 19.059], ["Mo", 0.629, 1.313, 19.232], ["P", 2.897, 1.729, 20.065], ["Mo", 4.091, 5.604, 20.236], ["P", 1.823, 6.017, 21.07], ["Mo", 1.784, 3.57, 21.234]], "upper_crystal": {"fills_the_heights_above_A": 21.656, "vectors_A": [[-4.5373, 0.0, 0.0], [-1.2297, -6.3253, 0.0], [-2.3068, -2.0337, 1.0048]], "atoms_A": [["Mo", 2.938, 3.344, 18.223], ["P", 2.899, 1.724, 20.065]]}}, "run_times": ["r²SCAN relaxation between two leads, in our DFT code (64 atoms): 153 s on 32 vCPUs (Intel Xeon).", "r²SCAN transmission in our DFT code (96 atoms): 71 s on one H100.", "PBEsol transmission in our DFT code (96 atoms): 70 s on one H100.", "LAK transmission in our DFT code (96 atoms): 94 s on one H100."]}